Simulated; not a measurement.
{"material": "PdCu on α-Ga₂O₃(11-20)", "family": "contacts to zinc oxide and gallium oxide", "design": {"semiconductor": "alpha-Ga2O3", "face": "(11-20)", "contact": "PdCu"}, "name": "PdCu on α-Ga₂O₃(11-20)", "semiconductor": "alpha-Ga2O3", "semiconductor_face": "(11-20)", "contact": "PdCu", "contact_structure": "relaxed from COD 9008813", "contact_space_group": "Pm-3m", "spin": "none, so any magnetic order is left out", "terminating_element": null, "segregated_element": null, "method": "Periodic cells of alternating semiconductor and contact, each with two interfaces and its own orientation of the contact, which takes the strain. The learned potential PET-MAD chose each cell's endings and arrangement. Our DFT code then relaxed all but the semiconductor's middle in r²SCAN (PAW, 480 eV). A barrier joins r²SCAN's Fermi level to the bulk's HSE06 band edges through the electrostatic potential in that middle, with spin–orbit coupling in the valence edge. It and the interface energy are means of the cell's two interfaces. The interface energy is against the bulk semiconductor and the strained contact, whose strain energy is the learned potential's, at the chemical potentials given, which are in the middle of any range that is left free, and against the pure element for any added atoms. That with no reservoir has each cell at the potentials that favour it least, of those that the two crystals allow. A relaxation has settled once its forces are under 0.12 eV/Å and the next step promises under 0.03 eV, or once they are under 0.35 eV/Å and two steps have gained under 0.03 eV.", "check_against_measurements": {"summary": "This method failed its comparison with measurements on such contacts. Against published electron barriers of 28 contacts on ZnO and β-Ga₂O₃, it was 0.57 eV off (root mean square), and 0.28 eV too low on average. The difference between two contacts was 0.75 eV off, which is worse than the 0.25 eV of predicting none, as it makes barriers vary with the metal far more than measured ones do. Compounds and interface energies are unchecked. That comparison came before the search was made to favour stoichiometric faces, and a rerun of most of its cases was still worse than predicting none. The calculated gaps of ZnO and β-Ga₂O₃ are only 2.50 and 4.19 eV, against a measured 3.35 (as quoted in Allen's thesis, University of Canterbury, 2008) and 4.88 (as quoted by Mock et al., Physical Review B 96, 245205, 2017), so hole barriers are probably too low. So these values are this method's, and aren't known to be a real contact's.", "properties": {}}, "notes": ["every interface is clean and at 0 K; the search lets the outer 3 to 4 Å of each crystal mix, which for a reactive metal can take up most or all of the contact, as that may be only 11 Å thick", "the search is short and can miss the lowest arrangement, and the barriers have no image lowering or band bending", "the k-mesh is shifted to leave out the zone's centre, so states at a band's very edge aren't sampled; a negative barrier means that the Fermi level lies in the band, and its size is rough", "VASP supplied the band edges' small steps from the k-mesh to the true extrema, and the spin–orbit shift", "in choosing the cells, any more or less O than a stoichiometric face has was priced at whichever end of the semiconductor's range of chemical potentials favours it least"], "electron_barrier_eV": 1.37, "hole_barrier_eV": 3.25, "hse06_band_gap_eV": 4.62, "interface_energy_J_per_m2": 1.96, "interface_energy_with_no_reservoir_J_per_m2": 1.96, "values_are": "means over the cells", "cells_without_a_result": 0, "barrier_standard_error_eV": 0.33, "barrier_standard_error_is": "from these cells' scatter", "chemical_potentials_against_the_elements_eV": {"Ga": -2.59, "O": -1.72, "Pd": -0.13, "Cu": -0.13}, "cells": [{"contact_face": "(110)", "contact_strains_percent": [6.3, -3.4], "area_angstrom2": 38.7, "formula": "Cu21Ga40O60Pd21", "electron_barrier_eV": 1.05, "hole_barrier_eV": 3.58, "interface_energy_J_per_m2": 1.9, "k_mesh": [6, 4, 1], "largest_force_eV_per_angstrom": 0.064, "relaxation_settled": true, "thickest_mixed_layer_angstrom": 0.0, "contact_atoms": 42, "contact_atoms_over_3.6_angstrom_from_the_semiconductors": 30, "structure_from_the_learned_potential": {"lattice_angstrom": [[5.325, 0.0, 0.0], [0.659, 7.264, 0.0], [2.631, -0.009, 40.42]], "species": ["Pd", "Pd", "Pd", "Cu", "Cu", "Cu", "Cu", "Cu", "Cu", "Pd", "Pd", "Pd", "O", "O", "O", "Ga", "Ga", "Ga", "Ga", "O", "O", "O", "O", "O", "O", "Ga", "Ga", "Ga", "Ga", "O", "O", "O", "O", "O", "O", "Ga", "Ga", "Ga", "Ga", "O", "O", "O", "O", "O", "O", "Ga", "Ga", "Ga", "Ga", "O", "O", "O", "O", "O", "O", "Ga", "Ga", "Ga", "Ga", "O", "O", "O", "O", "O", "O", "Ga", "Ga", "Ga", "Ga", "O", "O", "O", "O", "O", "O", "Ga", "Ga", "Ga", "Ga", "O", "O", "O", "O", "O", "O", "Ga", "Ga", "Ga", "Ga", "O", "O", "O", "O", "O", "O", "Ga", "Ga", "Ga", "Ga", "O", "O", "O", "O", "O", "O", "Ga", "Ga", "Ga", "Ga", "O", "O", "O", "Pd", "Pd", "Pd", "Cu", "Cu", "Cu", "Cu", "Cu", "Cu", "Pd", "Pd", "Pd", "Pd", "Pd", "Pd", "Cu", "Cu", "Cu", "Pd", "Pd", "Pd", "Cu", "Cu", "Cu", "Pd", "Pd", "Pd", "Cu", "Cu", "Cu"], "cartesian_positions_angstrom": [[4.53, 6.306, -16.04], [0.785, 3.873, -16.026], [2.313, 1.456, -16.005], [1.87, 6.322, -15.966], [3.455, 3.87, -15.96], [4.992, 1.454, -15.943], [5.719, 5.347, -13.99], [3.527, 0.51, -13.941], [1.961, 2.94, -13.926], [3.048, 5.346, -13.898], [4.626, 2.912, -13.824], [0.845, 0.52, -13.783], [5.839, 5.498, -12.118], [3.453, 0.637, -12.006], [2.169, 2.987, -11.996], [1.632, 1.056, -11.322], [4.006, 2.566, -11.323], [1.898, 4.684, -11.163], [4.417, 6.222, -11.154], [3.864, 4.378, -10.548], [2.464, 6.52, -10.522], [5.483, 1.809, -10.364], [2.827, 1.815, -9.762], [1.178, 4.326, -9.461], [5.137, 6.566, -9.453], [1.379, 2.559, -8.731], [4.627, 4.668, -8.719], [4.278, 1.072, -8.73], [1.69, 6.228, -8.713], [0.884, 0.736, -8.006], [4.773, 2.898, -8.009], [3.159, 5.445, -7.78], [5.822, 5.446, -7.221], [2.126, 2.92, -7.008], [3.531, 0.71, -7.008], [1.964, 4.677, -6.225], [4.353, 6.216, -6.229], [1.638, 1.053, -6.228], [4.019, 2.579, -6.23], [3.869, 4.348, -5.496], [2.447, 6.546, -5.497], [5.49, 1.816, -5.272], [2.828, 1.817, -4.735], [1.201, 4.342, -4.505], [5.114, 6.553, -4.507], [1.357, 2.582, -3.738], [4.298, 1.05, -3.738], [4.627, 4.682, -3.738], [1.687, 6.214, -3.738], [0.873, 0.713, -2.982], [4.781, 2.919, -2.982], [3.157, 5.448, -2.76], [5.819, 5.448, -2.225], [3.536, 0.713, -2.003], [2.119, 2.919, -2.003], [4.349, 6.214, -1.246], [1.965, 4.682, -1.246], [1.635, 1.05, -1.246], [4.019, 2.582, -1.246], [3.865, 4.345, -0.489], [2.449, 6.551, -0.489], [5.49, 1.816, -0.267], [2.827, 1.816, 0.267], [1.203, 4.345, 0.489], [5.111, 6.551, 0.489], [1.357, 2.582, 1.246], [4.298, 1.05, 1.246], [4.627, 4.682, 1.246], [1.687, 6.214, 1.246], [0.873, 0.713, 2.003], [4.781, 2.919, 2.003], [3.157, 5.448, 2.225], [0.494, 5.448, 2.76], [3.536, 0.713, 2.982], [2.119, 2.919, 2.982], [4.349, 6.214, 3.738], [1.965, 4.682, 3.738], [1.635, 1.05, 3.738], [4.019, 2.582, 3.738], [3.863, 4.342, 4.505], [2.451, 6.553, 4.507], [5.489, 1.816, 4.734], [2.827, 1.815, 5.272], [1.204, 4.348, 5.496], [5.108, 6.548, 5.496], [1.354, 2.578, 6.228], [4.299, 1.054, 6.23], [1.688, 6.217, 6.226], [4.623, 4.678, 6.226], [0.866, 0.711, 7.008], [4.786, 2.921, 7.007], [3.156, 5.447, 7.219], [5.817, 5.444, 7.779], [2.106, 2.899, 8.007], [3.541, 0.735, 8.005], [4.347, 6.227, 8.71], [1.609, 1.073, 8.73], [1.96, 4.669, 8.719], [4.035, 2.561, 8.728], [2.468, 6.567, 9.454], [3.836, 4.327, 9.461], [0.158, 1.818, 9.76], [2.814, 1.809, 10.36], [5.12, 6.521, 10.52], [1.193, 4.377, 10.545], [1.744, 6.221, 11.154], [4.555, 4.685, 11.162], [1.337, 2.565, 11.319], [4.287, 1.055, 11.32], [4.824, 2.987, 11.994], [0.786, 0.64, 12.002], [3.17, 5.5, 12.114], [3.502, 0.53, 13.781], [1.961, 2.924, 13.818], [5.707, 5.358, 13.888], [4.621, 2.95, 13.92], [0.858, 0.523, 13.935], [3.054, 5.358, 13.984], [2.323, 1.465, 15.941], [0.787, 3.88, 15.957], [4.528, 6.33, 15.963], [4.971, 1.465, 16.0], [3.442, 3.882, 16.02], [1.863, 6.314, 16.033], [4.984, 4.883, 18.099], [1.198, 2.453, 18.084], [2.746, 0.038, 18.094], [2.278, 4.846, 18.108], [3.821, 2.428, 18.104], [0.038, 0.022, 18.107], [3.415, 3.87, 20.206], [4.959, 1.454, 20.206], [1.839, 6.291, 20.206], [0.783, 3.883, 20.211], [2.323, 1.475, 20.211], [4.532, 6.318, 20.211], [1.183, 2.441, 22.336], [2.729, 0.027, 22.326], [4.969, 4.872, 22.321], [3.806, 2.417, 22.306], [0.021, 0.012, 22.302], [2.262, 4.834, 22.301]]}, "structure_relaxed_in_r2scan": {"lattice_angstrom": [[5.325, 0.0, 0.0], [0.659, 7.264, 0.0], [2.628, -0.011, 40.394]], "species": ["Pd", "Pd", "Pd", "Cu", "Cu", "Cu", "Cu", "Cu", "Cu", "Pd", "Pd", "Pd", "O", "O", "O", "Ga", "Ga", "Ga", "Ga", "O", "O", "O", "O", "O", "O", "Ga", "Ga", "Ga", "Ga", "O", "O", "O", "O", "O", "O", "Ga", "Ga", "Ga", "Ga", "O", "O", "O", "O", "O", "O", "Ga", "Ga", "Ga", "Ga", "O", "O", "O", "O", "O", "O", "Ga", "Ga", "Ga", "Ga", "O", "O", "O", "O", "O", "O", "Ga", "Ga", "Ga", "Ga", "O", "O", "O", "O", "O", "O", "Ga", "Ga", "Ga", "Ga", "O", "O", "O", "O", "O", "O", "Ga", "Ga", "Ga", "Ga", "O", "O", "O", "O", "O", "O", "Ga", "Ga", "Ga", "Ga", "O", "O", "O", "O", "O", "O", "Ga", "Ga", "Ga", "Ga", "O", "O", "O", "Pd", "Pd", "Pd", "Cu", "Cu", "Cu", "Cu", "Cu", "Cu", "Pd", "Pd", "Pd", "Pd", "Pd", "Pd", "Cu", "Cu", "Cu", "Pd", "Pd", "Pd", "Cu", "Cu", "Cu", "Pd", "Pd", "Pd", "Cu", "Cu", "Cu"], "cartesian_positions_angstrom": [[4.495, 6.28, -16.007], [0.745, 3.849, -16.002], [2.271, 1.431, -15.977], [1.839, 6.294, -15.933], [3.418, 3.851, -15.924], [4.953, 1.433, -15.918], [5.707, 5.33, -13.955], [3.505, 0.506, -13.909], [1.954, 2.927, -13.899], [3.036, 5.339, -13.836], [4.623, 2.905, -13.785], [0.823, 0.508, -13.748], [5.834, 5.496, -12.074], [3.473, 0.659, -11.946], [2.162, 2.98, -11.94], [1.611, 1.056, -11.359], [4.006, 2.563, -11.312], [1.905, 4.687, -11.155], [4.405, 6.226, -11.143], [3.865, 4.378, -10.508], [2.461, 6.528, -10.499], [5.493, 1.813, -10.317], [2.838, 1.822, -9.711], [1.186, 4.336, -9.437], [5.136, 6.564, -9.429], [1.382, 2.557, -8.739], [4.631, 4.669, -8.72], [4.285, 1.077, -8.73], [1.694, 6.228, -8.719], [0.885, 0.726, -7.983], [4.781, 2.91, -7.98], [3.162, 5.447, -7.754], [5.823, 5.449, -7.194], [2.125, 2.918, -6.987], [3.539, 0.717, -6.984], [1.965, 4.68, -6.23], [4.354, 6.217, -6.23], [1.641, 1.055, -6.231], [4.019, 2.581, -6.231], [3.867, 4.345, -5.479], [2.45, 6.553, -5.479], [5.492, 1.816, -5.257], [2.828, 1.816, -4.714], [1.203, 4.345, -4.492], [5.113, 6.551, -4.492], [1.357, 2.582, -3.738], [4.298, 1.05, -3.738], [4.627, 4.682, -3.738], [1.687, 6.214, -3.738], [0.873, 0.713, -2.982], [4.781, 2.919, -2.982], [3.157, 5.448, -2.76], [5.819, 5.448, -2.225], [3.536, 0.713, -2.003], [2.119, 2.919, -2.003], [4.349, 6.214, -1.246], [1.965, 4.682, -1.246], [1.635, 1.05, -1.246], [4.019, 2.582, -1.246], [3.865, 4.345, -0.489], [2.449, 6.551, -0.489], [5.49, 1.816, -0.267], [2.827, 1.816, 0.267], [1.203, 4.345, 0.489], [5.111, 6.551, 0.489], [1.357, 2.582, 1.246], [4.298, 1.05, 1.246], [4.627, 4.682, 1.246], [1.687, 6.214, 1.246], [0.873, 0.713, 2.003], [4.781, 2.919, 2.003], [3.157, 5.448, 2.225], [0.494, 5.448, 2.76], [3.536, 0.713, 2.982], [2.119, 2.919, 2.982], [4.349, 6.214, 3.738], [1.965, 4.682, 3.738], [1.635, 1.05, 3.738], [4.019, 2.582, 3.738], [3.865, 4.345, 4.493], [2.45, 6.551, 4.492], [5.491, 1.818, 4.714], [2.829, 1.817, 5.257], [1.203, 4.345, 5.479], [5.114, 6.553, 5.478], [1.356, 2.581, 6.232], [4.303, 1.055, 6.232], [1.691, 6.217, 6.23], [4.626, 4.68, 6.231], [0.876, 0.716, 6.984], [4.785, 2.918, 6.987], [3.16, 5.45, 7.196], [5.822, 5.448, 7.755], [2.121, 2.911, 7.981], [3.547, 0.728, 7.984], [4.354, 6.23, 8.721], [1.622, 1.078, 8.731], [1.966, 4.67, 8.722], [4.044, 2.558, 8.742], [2.47, 6.565, 9.431], [3.846, 4.337, 9.438], [0.176, 1.823, 9.712], [2.828, 1.814, 10.319], [5.122, 6.532, 10.501], [1.2, 4.381, 10.51], [1.739, 6.228, 11.145], [4.565, 4.69, 11.157], [1.338, 2.564, 11.31], [4.267, 1.058, 11.366], [4.821, 2.983, 11.943], [0.807, 0.663, 11.948], [3.168, 5.499, 12.076], [3.481, 0.516, 13.754], [1.958, 2.914, 13.787], [5.695, 5.348, 13.838], [4.614, 2.935, 13.9], [0.839, 0.516, 13.91], [3.042, 5.34, 13.956], [2.286, 1.443, 15.924], [0.753, 3.86, 15.93], [4.499, 6.302, 15.94], [4.93, 1.44, 15.978], [3.404, 3.858, 16.002], [1.83, 6.288, 16.006], [4.986, 4.882, 18.082], [1.197, 2.454, 18.068], [2.747, 0.036, 18.078], [2.281, 4.848, 18.091], [3.825, 2.426, 18.092], [0.044, 0.023, 18.09], [3.391, 3.854, 20.196], [4.938, 1.435, 20.196], [1.814, 6.271, 20.195], [0.761, 3.866, 20.202], [2.302, 1.458, 20.202], [4.508, 6.301, 20.202], [1.181, 2.443, 22.334], [2.73, 0.025, 22.323], [4.969, 4.872, 22.32], [3.81, 2.416, 22.298], [0.028, 0.013, 22.3], [2.265, 4.837, 22.298]]}}, {"contact_face": "(110)", "contact_strains_percent": [6.3, -3.4], "area_angstrom2": 38.7, "formula": "Cu22Ga30O45Pd22", "electron_barrier_eV": 1.7, "hole_barrier_eV": 2.92, "interface_energy_J_per_m2": 2.03, "rough_electron_barriers_at_the_semiconductors_upper_and_lower_faces_from_the_field_in_its_middle_eV": [2.31, 1.09], "k_mesh": [6, 4, 1], "largest_force_eV_per_angstrom": 0.066, "relaxation_settled": true, "thickest_mixed_layer_angstrom": 0.0, "contact_atoms": 44, "contact_atoms_over_3.6_angstrom_from_the_semiconductors": 30, "structure_from_the_learned_potential": {"lattice_angstrom": [[5.325, 0.0, 0.0], [0.659, 7.264, 0.0], [-2.55, 0.342, 34.513]], "species": ["Cu", "Pd", "Pd", "Cu", "Pd", "Cu", "Pd", "Cu", "Pd", "Cu", "Pd", "Pd", "O", "O", "O", "Ga", "Ga", "Ga", "Ga", "O", "O", "O", "O", "O", "O", "Ga", "Ga", "Ga", "Ga", "O", "O", "O", "O", "O", "O", "Ga", "Ga", "Ga", "Ga", "O", "O", "O", "O", "O", "O", "Ga", "Ga", "Ga", "Ga", "O", "O", "O", "O", "O", "O", "Ga", "Ga", "Ga", "Ga", "O", "O", "O", "O", "O", "O", "Ga", "Ga", "Ga", "Ga", "O", "O", "O", "O", "O", "O", "Ga", "Ga", "Ga", "Ga", "O", "O", "O", "O", "O", "O", "Ga", "Ga", "Cu", "Cu", "Cu", "Pd", "Pd", "Cu", "Cu", "Pd", "Pd", "Pd", "Cu", "Pd", "Cu", "Cu", "Pd", "Pd", "Pd", "Cu", "Cu", "Cu", "Pd", "Pd", "Pd", "Cu", "Cu", "Cu", "Pd", "Pd", "Pd", "Cu", "Cu", "Cu"], "cartesian_positions_angstrom": [[5.493, 0.474, -13.633], [2.828, 0.534, -13.674], [1.023, 5.216, -13.673], [3.676, 5.274, -13.556], [4.599, 2.897, -13.481], [1.944, 2.89, -13.316], [4.958, 6.532, -11.616], [2.982, 1.611, -11.464], [0.36, 1.659, -11.365], [1.013, 4.162, -11.415], [2.304, 6.501, -11.47], [3.683, 4.135, -11.19], [2.927, 1.926, -9.615], [1.092, 4.248, -9.496], [5.154, 6.588, -9.474], [1.721, 6.209, -8.978], [4.641, 4.696, -8.749], [1.449, 2.579, -8.674], [4.263, 1.036, -8.65], [0.891, 0.742, -8.098], [4.807, 2.883, -7.983], [3.098, 5.435, -7.887], [5.775, 5.447, -7.243], [2.138, 2.927, -6.957], [3.507, 0.689, -6.962], [1.918, 4.716, -6.262], [4.355, 6.198, -6.213], [1.63, 1.04, -6.239], [4.016, 2.604, -6.212], [3.852, 4.372, -5.503], [2.43, 6.538, -5.518], [5.488, 1.808, -5.28], [2.828, 1.814, -4.726], [1.188, 4.345, -4.517], [5.114, 6.554, -4.5], [1.357, 2.582, -3.738], [4.298, 1.05, -3.738], [4.627, 4.682, -3.738], [1.687, 6.214, -3.738], [0.873, 0.713, -2.982], [4.781, 2.919, -2.982], [3.157, 5.448, -2.76], [5.819, 5.448, -2.225], [3.536, 0.713, -2.003], [2.119, 2.919, -2.003], [4.349, 6.214, -1.246], [1.965, 4.682, -1.246], [1.635, 1.05, -1.246], [4.019, 2.582, -1.246], [3.865, 4.345, -0.489], [2.449, 6.551, -0.489], [5.49, 1.816, -0.267], [2.827, 1.816, 0.267], [1.203, 4.345, 0.489], [5.111, 6.551, 0.489], [1.357, 2.582, 1.246], [4.298, 1.05, 1.246], [4.627, 4.682, 1.246], [1.687, 6.214, 1.246], [0.873, 0.713, 2.003], [4.781, 2.919, 2.003], [3.157, 5.448, 2.225], [0.494, 5.448, 2.76], [3.536, 0.713, 2.982], [2.119, 2.919, 2.982], [4.349, 6.214, 3.738], [1.965, 4.682, 3.738], [1.635, 1.05, 3.738], [4.019, 2.582, 3.738], [3.852, 4.351, 4.494], [2.438, 6.552, 4.492], [5.483, 1.797, 4.715], [2.818, 1.82, 5.271], [1.171, 4.367, 5.438], [5.068, 6.569, 5.513], [1.3, 2.606, 6.165], [1.628, 6.208, 6.198], [4.567, 4.688, 6.246], [4.269, 1.092, 6.321], [4.794, 2.915, 6.965], [0.913, 0.674, 7.009], [3.038, 5.361, 7.224], [5.774, 5.385, 7.749], [2.054, 2.862, 7.928], [3.631, 0.559, 8.064], [1.932, 1.111, 8.575], [1.91, 4.58, 8.591], [4.6, 3.105, 8.917], [4.224, 5.793, 8.924], [4.985, 0.433, 9.444], [2.409, 6.869, 10.593], [0.495, 4.71, 10.726], [3.179, 4.43, 10.726], [0.826, 2.135, 10.744], [3.435, 1.899, 10.828], [5.102, 0.719, 12.625], [4.177, 5.77, 12.691], [4.67, 3.266, 12.677], [1.991, 3.281, 12.724], [1.582, 5.761, 12.803], [2.361, 0.759, 12.809], [5.766, 4.495, 14.727], [2.356, 6.883, 14.959], [3.542, 1.992, 14.707], [0.819, 1.981, 14.65], [3.153, 4.5, 14.69], [5.027, 6.893, 14.903], [3.918, 5.619, 16.891], [5.483, 0.87, 16.902], [1.987, 3.224, 16.666], [4.648, 3.232, 16.692], [1.209, 5.621, 16.93], [2.862, 0.86, 16.95], [2.35, 6.842, 18.895], [3.944, 2.106, 18.932], [5.503, 4.356, 18.928], [2.782, 4.349, 18.821], [5.019, 6.857, 18.912], [1.338, 2.091, 18.852]]}, "structure_relaxed_in_r2scan": {"lattice_angstrom": [[5.325, 0.0, 0.0], [0.659, 7.264, 0.0], [-2.543, 0.297, 34.534]], "species": ["Cu", "Pd", "Pd", "Cu", "Pd", "Cu", "Pd", "Cu", "Pd", "Cu", "Pd", "Pd", "O", "O", "O", "Ga", "Ga", "Ga", "Ga", "O", "O", "O", "O", "O", "O", "Ga", "Ga", "Ga", "Ga", "O", "O", "O", "O", "O", "O", "Ga", "Ga", "Ga", "Ga", "O", "O", "O", "O", "O", "O", "Ga", "Ga", "Ga", "Ga", "O", "O", "O", "O", "O", "O", "Ga", "Ga", "Ga", "Ga", "O", "O", "O", "O", "O", "O", "Ga", "Ga", "Ga", "Ga", "O", "O", "O", "O", "O", "O", "Ga", "Ga", "Ga", "Ga", "O", "O", "O", "O", "O", "O", "Ga", "Ga", "Cu", "Cu", "Cu", "Pd", "Pd", "Cu", "Cu", "Pd", "Pd", "Pd", "Cu", "Pd", "Cu", "Cu", "Pd", "Pd", "Pd", "Cu", "Cu", "Cu", "Pd", "Pd", "Pd", "Cu", "Cu", "Cu", "Pd", "Pd", "Pd", "Cu", "Cu", "Cu"], "cartesian_positions_angstrom": [[5.507, 0.463, -13.649], [2.859, 0.551, -13.66], [1.046, 5.216, -13.687], [3.703, 5.293, -13.58], [4.649, 2.916, -13.498], [2.012, 2.919, -13.31], [4.985, 6.53, -11.601], [3.025, 1.622, -11.442], [0.405, 1.664, -11.372], [1.02, 4.166, -11.416], [2.333, 6.506, -11.514], [3.69, 4.127, -11.204], [2.966, 1.911, -9.589], [1.091, 4.234, -9.477], [5.186, 6.559, -9.414], [1.804, 6.236, -9.109], [4.689, 4.72, -8.684], [1.468, 2.571, -8.688], [4.295, 1.016, -8.629], [0.912, 0.746, -8.1], [4.81, 2.884, -7.957], [3.08, 5.435, -7.889], [5.734, 5.42, -7.162], [2.136, 2.924, -6.956], [3.512, 0.688, -6.947], [1.91, 4.718, -6.276], [4.332, 6.202, -6.189], [1.625, 1.046, -6.255], [4.012, 2.609, -6.213], [3.824, 4.366, -5.476], [2.424, 6.547, -5.509], [5.487, 1.808, -5.271], [2.826, 1.813, -4.714], [1.186, 4.348, -4.504], [5.105, 6.554, -4.479], [1.357, 2.582, -3.738], [4.298, 1.05, -3.738], [4.627, 4.682, -3.738], [1.687, 6.214, -3.738], [0.873, 0.713, -2.982], [4.781, 2.919, -2.982], [3.157, 5.448, -2.76], [5.819, 5.448, -2.225], [3.536, 0.713, -2.003], [2.119, 2.919, -2.003], [4.349, 6.214, -1.246], [1.965, 4.682, -1.246], [1.635, 1.05, -1.246], [4.019, 2.582, -1.246], [3.865, 4.345, -0.489], [2.449, 6.551, -0.489], [5.49, 1.816, -0.267], [2.827, 1.816, 0.267], [1.203, 4.345, 0.489], [5.111, 6.551, 0.489], [1.357, 2.582, 1.246], [4.298, 1.05, 1.246], [4.627, 4.682, 1.246], [1.687, 6.214, 1.246], [0.873, 0.713, 2.003], [4.781, 2.919, 2.003], [3.157, 5.448, 2.225], [0.494, 5.448, 2.76], [3.536, 0.713, 2.982], [2.119, 2.919, 2.982], [4.349, 6.214, 3.738], [1.965, 4.682, 3.738], [1.635, 1.05, 3.738], [4.019, 2.582, 3.738], [3.852, 4.352, 4.485], [2.437, 6.552, 4.485], [5.485, 1.804, 4.705], [2.82, 1.819, 5.263], [1.166, 4.36, 5.426], [5.073, 6.575, 5.498], [1.296, 2.602, 6.167], [1.625, 6.209, 6.2], [4.572, 4.687, 6.243], [4.268, 1.091, 6.328], [4.787, 2.916, 6.967], [0.905, 0.678, 7.002], [3.046, 5.364, 7.198], [5.781, 5.381, 7.722], [2.044, 2.874, 7.911], [3.613, 0.555, 8.05], [1.916, 1.13, 8.592], [1.916, 4.593, 8.6], [4.582, 3.138, 8.934], [4.216, 5.814, 8.886], [4.928, 0.459, 9.482], [2.378, 6.871, 10.569], [0.473, 4.77, 10.718], [3.177, 4.447, 10.72], [0.772, 2.184, 10.743], [3.362, 1.925, 10.804], [5.05, 0.718, 12.556], [4.103, 5.765, 12.738], [4.642, 3.274, 12.645], [1.964, 3.324, 12.713], [1.52, 5.785, 12.845], [2.298, 0.786, 12.776], [5.689, 4.465, 14.733], [2.434, 6.908, 14.96], [3.528, 1.985, 14.672], [0.798, 1.96, 14.618], [3.065, 4.481, 14.742], [5.111, 6.912, 14.883], [4.001, 5.622, 16.871], [5.503, 0.857, 16.908], [1.931, 3.178, 16.674], [4.588, 3.193, 16.713], [1.288, 5.607, 16.892], [2.896, 0.86, 16.977], [2.375, 6.803, 18.892], [3.975, 2.081, 18.978], [5.567, 4.339, 18.91], [2.852, 4.32, 18.793], [5.05, 6.833, 18.929], [1.356, 2.052, 18.888]]}}], "run_times": ["structure search with the learned potential PET-MAD, 2 runs (119 to 142 atoms): 806 to 828 s each on 16 vCPUs (AMD EPYC).", "r²SCAN relaxation in our DFT code, 2 runs (119 to 142 atoms): 288 to 456 s each on 16 vCPUs (AMD EPYC, Intel Xeon).", "r²SCAN single point in our DFT code (142 atoms): 660 s on 16 vCPUs (AMD EPYC).", "r²SCAN single point in our DFT code (119 atoms): 198 s on 16 vCPUs (AMD EPYC)."]}